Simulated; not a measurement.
{"formula": "YScMg2Ag4", "space_group": "R-3m", "property": "plasma frequency and Fermi velocity", "method": {"name": "r²SCAN", "program": "The DFT code and BoltzTraP2 26.3.1", "known_error": "In our tests on 28 metals, its plasma frequencies missed the measured ones by 13% in the median and were mostly too high, most of all in the magnets Fe and FeSn, at 1.7 and 2.6 times the measured."}, "notes": ["BoltzTraP2 interpolated the bands from 1030 irreducible k-points. The sums over the Fermi surface are at 300 K, without spin–orbit coupling. The plasma frequency is Drude's, unscreened. All electrons are taken to have one mean free path λ, which isn't calculated. Correlations that make electrons heavier are left out."], "values": {"plasma_frequency_eV": 4.94, "rms_fermi_velocity_1e5_m_per_s": 5.45, "resistivity_times_mean_free_path_1e-16_ohm_m2": 11.9, "lowest_plasma_frequency_eV": 4.81, "highest_plasma_frequency_eV": 5.0, "resistivity_times_mean_free_path_along_best_axis_1e-16_ohm_m2": 11.4, "resistivity_times_mean_free_path_along_worst_axis_1e-16_ohm_m2": 13.0}, "structure": {"cell": {"a": 4.816, "c": 23.899}, "sites": [["Y", "3a", 0, 0, 0], ["Sc", "3b", 0, 0, 0.5], ["Mg", "6c", 0, 0, 0.2478], ["Ag", "6c", 0, 0, 0.1278], ["Ag", "6c", 0, 0, 0.3806]], "relaxed_in": "r²SCAN", "starting_structure": "a calculated one from the Alexandria database"}, "ground_state": {"method": "r²SCAN", "program": "dft", "energy_above_hull_meV_per_atom": 4, "magnetic_order": "none"}, "notes_on_the_results": {"notes": ["The plasma frequency is 5.00 eV in the ab plane and 4.81 along c, with a root mean square of 4.94. On their own k-mesh, these sums have 0.63 states per eV and atom at the Fermi level.", "The resistivity times λ is 11.4 × 10⁻¹⁶ Ω m² in the ab plane and 13.0 along c, with a harmonic mean of 11.9."]}, "run_times": {"this_property": ["r²SCAN single point with band energies, 2 runs (8 atoms, 256 k-points): 16 s (bands at 58 k-points) and 22 s (bands at 144 k-points) on 4 vCPUs (AMD EPYC).", "r²SCAN single point with band energies, 5 runs (8 atoms, 256 k-points): from 10 s (bands at 320 k-points) to 20 s (bands at 1,030 k-points) on 16 vCPUs (AMD EPYC), summing to 64 s.", "BoltzTraP2, band interpolation and Boltzmann transport, 4 runs (8 atoms, 6 bands): from 6 s (58 irreducible k-points) to 12 s (1,030 irreducible k-points) on 4 vCPUs (AMD EPYC), summing to 31 s.", "Together these used 22 vCPU-minutes."]}}